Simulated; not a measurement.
{"formula": "Ba2BiSbO6", "space_group": "C2/m", "property": "point defect", "of": {"defect": "Pb on Bi's site"}, "method": {"name": "r²SCAN supercell at one k-point, searched from several starting structures in PBEsol, relaxed in VASP, given its energies by single points in our DFT code, corrected for its size, and set against HSE06's band edges", "program": "VASP 6.6.1 for the supercells' structures, with our DFT code for their energies, our DFT code for the band edges and the permittivity, and pydefect 0.10.1 for the correction", "known_error": "Twenty-four acceptors' levels were 0.26 eV from measured ones on average, and mostly too deep; formation energies were 0.5 eV off for Schottky and Frenkel pairs, nearly all in halides, and a like calculation of neutral oxygen vacancies was 0.8 eV off. All those tests but the oxygen vacancies' had VASP's energies for the supercells, and not our DFT code's. The cells weren't relaxed again in our DFT code, which would usually change the energies only slightly. A capture's relaxation and emission peak are more sensitive to that."}, "notes": ["Charges from +1 to −1 were calculated, in a supercell of 60 atoms whose images lie 10.5 Å apart. There, at one mean-value k-point, away from Γ, VASP relaxed nine defect structures with PBEsol, and then, with r²SCAN, the best at each charge that the defect held. A relaxation stops, often at its first step in the second functional, once it is predicted to gain under 4 meV more in the first or 8 meV in the second, and that gain is counted. One that runs out of steps may have up to 50 meV left. The size correction (after Kumagai and Oba) uses a static permittivity of 28 to 32 by axis.", "Spin–orbit coupling is left out, and could move a level in the 6p shell of Pb by half an eV or more, though hardly one in its 6s shell.", "Only the nearest neighbours are listed, so longer bonds may be left out. In such a compound of Bi, HSE06's gap may be too wide as well as too narrow, and the levels' depths err with it. The edges' error also passes into the formation energies of charged states, and of those with a shallow or localised carrier.", "The remaining notes are on the crystal's structure and ground state.", "With spin–orbit coupling a gap in r²SCAN is usually too narrow, so it needn't be nearer the real one than the gap without."], "values": {"host_band_gap_eV": 2.81, "stable_charges": [1, -1], "transition_levels": [{"charges": "+1/-1", "above_valence_band_eV": 0.97, "below_conduction_band_eV": 1.84}], "formation_energy_with_fermi_level_at_valence_band_top_eV": {"+1": -0.96, "0": 0.13, "-1": 0.98}, "formation_energy_with_fermi_level_in_mid_gap_eV": -0.42, "growth_for_these_energies": {"favours_the_defect": "most", "chemical_potentials_from_elements_at_0_K_eV": {"Pb": -1.4, "Bi": -2.08}, "in_equilibrium_with": ["O₂ gas at 1000 K and 1 bar", "solid Ba₄Sb₂O₉ (structure by analogy)", "solid PbO from the Materials Project"]}, "capture_of_a_carrier": {"charge_before": 0, "captures": "electron", "zero_phonon_line_eV": 1.95, "relaxation_energy_eV": 0.62, "mean_phonon_energy_meV": 68, "huang_rhys_factor": 9.2, "classical_barrier_to_nonradiative_capture_eV": 0.71, "emission_peak_if_radiative_eV": 1.33, "emission_width_at_300_K_eV": 0.52}}, "structure": {"cell": {"a": 10.465, "b": 6.041, "c": 6.094, "beta": 125.32}, "sites": [["Ba", "4i", 0.2489, 0, 0.7459], ["Bi", "2a", 0, 0, 0], ["Sb", "2d", 0, 0.5, 0.5], ["O", "4i", 0.2692, 0, 0.2141], ["O", "8j", 0.0294, 0.2666, 0.2999]], "relaxed_in": "r²SCAN", "starting_structure": "a measured one from the Crystallography Open Database"}, "ground_state": {"method": "r²SCAN", "program": "our DFT code", "energy_above_hull_meV_per_atom": 0, "magnetic_order": "none"}, "notes_on_the_results": {"notes": ["Aligned by the mean electrostatic potential, HSE06's valence-band top lies 0.41 eV below r²SCAN's, and its conduction-band bottom 0.14 eV above r²SCAN's, whose gap is 2.25 eV with the supercell's settings. These values leave out spin–orbit coupling, which narrows the ground state's gap by 0.26 eV. Unless it is said below, a deep level stays put while those edges move, so its depth changes by that edge's shift.", "The formation energies and levels are from single points in our DFT code with r²SCAN, at the same k-point, on the structures that VASP relaxed: the perfect cell's and the defect's at charges of +1, 0 and −1. The elements' energies are our DFT code's too, as the chemical potentials are. The structures, the spins, the orbitals that decide which states count and the relaxation that follows a capture are VASP's. So are r²SCAN's own gap and band edges above.", "The level (+1/−1) takes more than one electron at once (negative U), and there the charge 0 lies 0.11 eV higher.", "At a charge of −1, it has 6 O at 2.39 Å, where Bi had 6 O at 2.32 Å. At a charge of +1, it has 6 O at 2.23 Å, where Bi had 6 O at 2.32 Å.", "At a charge of 0 the defect can capture an electron from the conduction-band bottom, which frees 1.95 eV. The atoms then move, by 1.8 amu^½ Å in mass-weighted distance, and give 0.62 eV to phonons, so the emission peaks at 1.33 eV. Of that relaxation, 0.30 eV is the correction for the cell's size, mostly for the ions' polarisation beyond it. The motion and its forces are only those within the cell. By the forces that set off that motion, the phonons' mean energy is 68 meV, and so the Huang–Rhys factor is 9.2. That makes the band 0.48 eV wide at half its height in the cold, and 0.52 eV at 300 K. The two states' parabolas cross 0.71 eV up, which is the classical barrier to capture without light. Any error in HSE06's gap passes into these energies. This capture is at the level (0/−1), 0.86 eV above the valence-band top and 1.95 eV below the conduction-band bottom. That isn't among the levels above, since the state at a charge of 0 misses being stable by 0.11 eV where it comes nearest. In that state, with one unpaired electron, it has 6 O at 2.32 Å, where Bi had 6 O at 2.32 Å. Stiff modes rule the phonons' mean energy, so the Huang–Rhys factor is a lower bound. In our tests in GaN, this method's emission peaks were 0.15 to 0.9 eV too low.", "O₂ is taken as no richer than at 1000 K and 1 bar, and all else is at 0 K. With the Fermi level less than 0.96 eV above the valence-band top, or less than 1.83 eV below the conduction-band bottom, its energy is below zero, so it would form until it had pushed the Fermi level back.", "The remaining notes are on the crystal's structure and ground state.", "Without spin–orbit coupling, a wide gap in r²SCAN of an oxide of Bi is typically within about 10% of the measured edge of absorption."]}, "run_times": {"this_property": ["Our DFT code, r²SCAN single point, 5 runs: from 8 s (10 atoms, 4×4×4 k-mesh) to 43 s (60 atoms, 1 k-point, spin-polarised) on 4 vCPUs, summing to 1.9 min.", "Our DFT code, HSE06 single point with band energies (10 atoms, 4×4×4 k-mesh, bands at 3 k-points): 40 s on 16 vCPUs (AMD EPYC).", "Our DFT code, r²SCAN single point with band energies (10 atoms, 5×5×5 k-mesh, bands at 4 k-points): 10 s on 4 vCPUs (AMD EPYC).", "Our DFT code, r²SCAN DFPT Γ-point phonons, permittivity and Born charges with their ground state (10 atoms, 4×4×4 k-mesh, further k-points of its own for the field's response): 22 s on 16 vCPUs (AMD EPYC).", "pydefect, finite-size charge corrections, 10 runs: 2 to 3 s each on 4 vCPUs, summing to 21 s.", "Its runs, timed or not, include those on the perfect crystal, and any on an element, but not those behind its hull of competing phases."]}}